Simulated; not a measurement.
{"formula": "Ca4P6O19", "space_group": "P-1", "property": "refractive index and optical absorption", "method": {"name": "r²SCAN by independent particles, moved to HSE06's gap, without excitons, local fields, phonons or spin–orbit coupling", "program": "dft", "known_error": "In our tests on 54 crystals with direct gaps over 1.2 eV, it missed the refractive index measured below the gap by 3% on average, while Abbe numbers were about a quarter too high, and absorption near the edge was often only half the measured."}, "notes": ["The onsets share the error of HSE06's gap. In our tests on 19 crystals other than halides to which it gave over 6 eV, HSE06 missed the measured gap, mostly an edge of absorption, by 0.65 eV on average, and was usually too narrow.", "The remaining notes are on the crystal's structure and ground state.", "The gap in r²SCAN is typically 20 to 30% too narrow, by our tests."], "structure": {"cell": {"a": 6.872, "b": 9.173, "c": 12.82, "alpha": 109.59, "beta": 99.91, "gamma": 91.63}, "sites": [["Ca", "2i", 0.0264, 0.1837, 0.1478], ["Ca", "2i", 0.0986, 0.6484, 0.3338], ["Ca", "2i", 0.1878, 0.0094, 0.6348], ["Ca", "2i", 0.3537, 0.8716, 0.1223], ["P", "2i", 0.125, 0.1875, 0.88], ["P", "2i", 0.2049, 0.6307, 0.6212], ["P", "2i", 0.2728, 0.0526, 0.3754], ["P", "2i", 0.2857, 0.4621, 0.0923], ["P", "2i", 0.3733, 0.3314, 0.5833], ["P", "2i", 0.465, 0.759, 0.8496], ["O", "2i", 0.0023, 0.1172, 0.9436], ["O", "2i", 0.0061, 0.7753, 0.2126], ["O", "2i", 0.0496, 0.5941, 0.6795], ["O", "2i", 0.1113, 0.0958, 0.2973], ["O", "2i", 0.1286, 0.4324, 0.1523], ["O", "2i", 0.1601, 0.7245, 0.5462], ["O", "2i", 0.1792, 0.9681, 0.4417], ["O", "2i", 0.2197, 0.2677, 0.6307], ["O", "2i", 0.2404, 0.35, 0.9652], ["O", "2i", 0.2891, 0.0892, 0.8369], ["O", "2i", 0.2887, 0.477, 0.5504], ["O", "2i", 0.3066, 0.8138, 0.9163], ["O", "2i", 0.3355, 0.6204, 0.0943], ["O", "2i", 0.3502, 0.1336, 0.1202], ["O", "2i", 0.3892, 0.2156, 0.4635], ["O", "2i", 0.3902, 0.7255, 0.7181], ["O", "2i", 0.4241, 0.6185, 0.3492], ["O", "2i", 0.4378, 0.9725, 0.3201], ["O", "2i", 0.4901, 0.4047, 0.1422]], "relaxed_in": "r²SCAN", "starting_structure": "a calculated one from the Materials Project"}, "values": {"refractive_index_at_long_wavelengths": 1.6, "electronic_permittivity": 2.57, "refractive_index_at_589_nm": 1.61, "refractive_index_at_589_nm_by_polarisation": {"at 55° from b": 1.61, "at 48° from b": 1.61, "at 37° from a": 1.62}, "birefringence_at_long_wavelengths": 0.018, "birefringence_at_589_nm": 0.018, "abbe_number": 80, "onset_of_direct_absorption_at_1_per_μm_eV": 8.3, "onset_above_band_gap_eV": 0.86, "onset_of_direct_absorption_at_10_per_μm_eV": 8.91, "direct_absorption_at_589_nm_per_μm": 0, "efficiency_of_an_ideal_solar_cell_0.5_μm_thick_by_direct_absorption_percent": 0.0}, "ground_state": {"method": "r²SCAN", "program": "dft", "energy_above_hull_meV_per_atom": 1, "magnetic_order": "none"}, "notes_on_the_results": {"notes": ["Every transition is moved up by 1.15 eV, which makes the least direct gap 7.46 eV, as in HSE06. The band gap in HSE06 is 7.44 eV, and without phonons nothing is absorbed between the two.", "The transition across r²SCAN's least direct gap, at Γ, is weak: its Kane energy 2|p|²/m is 0.01 eV, as a mean over polarisations. The first transition at that point whose mean Kane energy is 1 eV or more lies 1.33 eV higher.", "Direct absorption that is under 1 per μm, but can still matter in a thick piece, begins at the least direct gap of 7.46 eV.", "Some polarisation reaches 1 per μm at 7.90 eV, and at 8.42 eV all of them do, a spread of 0.52 eV. The first polarisation lies at 29° from b and the last at 44° from a, 80° apart.", "Up to 14 eV, the mean ε₂, smoothed, has a peak of 3.3 at 11.2 eV."]}, "run_times": {"this_property": ["HSE06 single point with band energies (58 atoms, 12 k-points, bands at 6 k-points): 62 s on 32 vCPUs (AMD EPYC).", "r²SCAN single point with independent-particle optics, 2 runs (58 atoms, 24 k-points): 41 s (1 k-point for the optics, 154 empty bands) and 22 min (215 empty bands) on 16 vCPUs (AMD EPYC).", "Together these used 6.6 vCPU-hours."]}}